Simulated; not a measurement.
{"formula": "La2Ag4In5", "space_group": "Immm", "property": "Bader charges", "method": {"name": "r²SCAN, with Bader's analysis of the density", "program": "our DFT code", "known_error": "In our tests on over 100 crystals, our DFT code's and VASP's mean charges of an element differed by 0.01 e in the median, and by about 0.3 e at most, in perchlorates, where our DFT code's match a calculation with all the electrons."}, "notes": ["Sites are numbered by element in the order of the structure's list, and are given only where an element's atoms differ by 0.05 e or more.", "A Bader charge is not an oxidation state: in a salt it's usually smaller, and in an alloy it also counts how the atoms share the space.", "Our own script averages the atoms' charges, and gives any maximum of the density on a bond between two like atoms of a non-metal or metalloid to those atoms.", "Electrons between the atoms, as in an electride, count as an atom's unless the density has a maximum there."], "structure": {"cell": {"a": 5.968, "b": 9.364, "c": 9.452}, "sites": [["La", "4i", 0, 0, 0.2213], ["Ag", "8l", 0, 0.3407, 0.2501], ["In", "2b", 0, 0.5, 0.5], ["In", "8n", 0.2515, 0.2981, 0]], "relaxed_in": "r²SCAN", "starting_structure": "a calculated one from the Alexandria database"}, "values": {"mean_charges_e": {"La": 1.44, "Ag": -0.54, "In": -0.14}, "charges_of_unlike_sites_e": {"In1": -0.33, "In2": -0.1}, "mean_basin_volumes_Å3": {"La": 24.5, "Ag": 22.2, "In": 25.2}}, "ground_state": {"method": "r²SCAN", "program": "our DFT code", "energy_above_hull_meV_per_atom": 43, "magnetic_order": "none"}, "run_times": {"this_property": ["Our DFT code, r²SCAN single point with Bader charges (11 atoms, 360 k-points): 27 s on 4 vCPUs (AMD EPYC)."]}}